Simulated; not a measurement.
{"formula": "Rb4RuO4", "space_group": "C2/m", "property": "refractive index and optical absorption", "method": {"name": "r²SCAN by independent particles, moved to HSE06's gap, without excitons, local fields, phonons or spin–orbit coupling", "program": "dft", "known_error": "We have no test on magnets, and in our tests on 54 other crystals with direct gaps over 1.2 eV, it missed the refractive index measured below the gap by 3% on average."}, "notes": ["The onsets share the error of HSE06's gap. In our one test on a magnet of a 4d or 5d metal HSE06's gap was about 2 eV wider than the measured one, and in 44 magnetic insulators of 3d metals it missed by 0.7 eV on average.", "The remaining notes are on the crystal's structure and ground state.", "r²SCAN can choose the wrong magnetic order, or give one to a crystal that really has none."], "caution": "Some of these results are doubtful; see the notes after them.", "values": {"refractive_index_at_long_wavelengths": 1.91, "electronic_permittivity": 3.64, "refractive_index_at_589_nm": 2.09, "refractive_index_at_589_nm_by_polarisation": {"at 33° from a": 1.85, "at 22° from b": 2.17, "at 54° from c": 2.23}, "birefringence_at_long_wavelengths": 0.274, "birefringence_at_589_nm": 0.377, "abbe_number": null, "onset_of_direct_absorption_at_1_per_μm_eV": 2.12, "onset_above_band_gap_eV": 0.06, "onset_of_direct_absorption_at_10_per_μm_eV": 3.61, "direct_absorption_at_589_nm_per_μm": 0, "efficiency_of_an_ideal_solar_cell_0.5_μm_thick_by_direct_absorption_percent": 6.7}, "structure": {"cell": {"a": 9.673, "b": 6.481, "c": 6.357, "beta": 106.44}, "sites": [["Rb", "4i", 0.1894, 0, 0.587], ["Rb", "4i", 0.3773, 0, 0.1424], ["Ru", "2a", 0, 0, 0], ["O", "8j", 0.1027, 0.2063, 0.1932]], "relaxed_in": "r²SCAN", "starting_structure": "a calculated one, made by putting other elements into a structure from the Materials Project or the Crystallography Open Database and relaxing it with the learned potential PET-OMat"}, "ground_state": {"method": "r²SCAN", "program": "dft", "energy_above_hull_meV_per_atom": 0, "magnetic_order": "antiferromagnetic", "kind_of_order_is_decided_in_this_method": false}, "notes_on_the_results": {"notes": ["Every transition is moved up by 1.33 eV, which makes the least direct gap 2.12 eV, as in HSE06. The band gap in HSE06 is 2.06 eV, and without phonons nothing is absorbed between the two.", "The transition across r²SCAN's least direct gap is forbidden or nearly so: its Kane energy 2|p|²/m is under 0.01 eV. The first transition at that point whose mean Kane energy is 1 eV or more lies 2.55 eV higher.", "Some polarisation reaches 1 per μm at 2.12 eV, but from 2.26 to 2.79 eV none does, and only at 2.85 eV do they all. The first polarisation lies at 35° from a and the last at 41° from a, 20° apart. In between, the strongest absorption falls back to 0.00 per μm, at 2.41 eV.", "Up to 9 eV, the mean ε₂, smoothed by 0.1 eV, has 5 peaks, of which the lowest in energy and the most prominent are 0.56 at 2.9 eV, 3.4 at 3.8 eV, 5.9 at 4.6 eV and 4.9 at 5.4 eV.", "The mean index rises by 0.0690 from 656 to 486 nm, for an Abbe number of 15.9, which doesn't count, since the crystal absorbs at or near those wavelengths.", "Sunlight (AM1.5G) offers 13.3 mA/cm² above the band gap of 2.06 eV, of which a film 500 nm thick on a mirror, with no reflection at its front, absorbs 4.2 by direct transitions. With only the radiative loss of a perfect absorber with that gap, a film's efficiency would be 6.7%. That is as uncertain as the absorption near the edge.", "The shift exceeds the gap that it corrects, so the strength of the absorption near the edge is uncertain. Where that absorption is strong, the index is uncertain too, even at long wavelengths. In a magnet one shift for all transitions is crude, and those within an ion's own shell, which colour many such crystals, are missing.", "A weaker band lies below the main absorption, and the onset at 1 per μm may be either's.", "The remaining notes are on the crystal's structure and ground state.", "The magnetic order is undecided, since the lowest states are too close to rank with confidence.", "The gap depends on the order: in r²SCAN and on the same k-points, another state, with a net moment of 2.0 μB per formula unit, has a gap that is 0.12 eV narrower.", "Without a U, the gap in r²SCAN of a compound with moments on an open d shell can be several times too narrow.", "The ground state leaves out spin–orbit coupling, which is strong on Ru, and can change or remove the moments, and with them the order and any gap."]}, "run_times": {"this_property": ["HSE06 single point with band energies (18 atoms, 24 k-points, bands at 6 k-points, spin-polarised): 37 s on 16 vCPUs (AMD EPYC).", "r²SCAN single point with independent-particle optics (18 atoms, 96 k-points, 48-point k-mesh for the optics, 159 bands, k·p interpolation between the k-points, spin-polarised): 1.8 min on 16 vCPUs (Intel Xeon).", "r²SCAN single point with independent-particle optics (18 atoms, 96 k-points, 1 k-point for the optics, 36 empty bands, spin-polarised): 83 s on 16 vCPUs (Intel Xeon).", "Together these used 60 vCPU-minutes."]}}